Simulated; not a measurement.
{"formula": "Mg2InSn2", "space_group": "P4/mbm", "property": "relaxed structure and formation energy", "method": {"name": "r²SCAN", "program": "dft", "known_error": "On alloys and other crystals with few anions or none in our tests, it missed measured formation enthalpies by 0.05 eV per atom and volumes by 1.5% on average. Its competing phases and elements may have used any of our builds. Put on one zero, their energies agreed within 0.13 meV per atom in nine of ten, but about one magnetic run in fifty ended in another state."}, "notes": ["A learned potential took the relaxation's first steps, and DFT finished it. No distortion of lower symmetry was looked for, except any that an order of spins or orbitals brings, so the crystal may be unstable against one.", "The values with spin–orbit coupling rest on a further run, with no atom moved. All the others leave it out.", "The hull is built from a list of measured and predicted phases of these elements, in the same method. Most of those were relaxed by a learned potential and then loosely by DFT, which in a few left the potential's cell as it was.", "The states at the Fermi level are averaged over about 0.1 eV.", "The formation energy is relative to hcp Mg, tetragonal In and grey Sn.", "Our list of phases has no other structure of this formula, so none was compared.", "r²SCAN puts grey tin, the reference for Sn, about 0.1 eV per atom too far below white tin, the metal (against the real difference in Mehl et al., arXiv:2010.07168). So a metal's formation energy can be about 0.1 eV too high for each Sn atom, as our fit to measured intermetallics also finds, with a wide scatter. That changes its energy above the hull only where elemental Sn is a competing phase."], "structure": {"cell": {"a": 8.885, "c": 3.149}, "sites": [["Mg", "4g", 0.1338, 0.6338, 0], ["In", "2b", 0, 0, 0.5], ["Sn", "4h", 0.3377, 0.8377, 0.5]], "relaxed_in": "r²SCAN", "before_relaxation": {"source": "a calculated one from the Alexandria database", "space_group": "P4/mbm", "cell": {"a": 8.87, "c": 3.226}, "sites": [["Mg", "4g", 0.1364, 0.6364, 0], ["In", "2b", 0, 0, 0.5], ["Sn", "4h", 0.3398, 0.8398, 0.5]]}}, "values": {"formation_energy_eV_per_atom": -0.068, "energy_above_hull_meV_per_atom": 88, "cohesive_energy_eV_per_atom": 2.54, "band_gap_eV": 0.0, "states_at_fermi_level_per_eV_per_atom": 0.28, "unenhanced_sommerfeld_coefficient_mJ_per_K2_per_mol_of_atoms": 0.66, "density_g_per_cm3": 5.36, "volume_Å3_per_atom": 24.86, "magnetic_order": "none", "formation_energy_with_spin_orbit_eV_per_atom": -0.068, "band_gap_with_spin_orbit_eV": 0.0, "states_at_fermi_level_with_spin_orbit_per_eV_per_atom": 0.28, "dimensions_of_bonding": 3, "is_polar": false, "nearest_neighbours_Å": {"Mg–Sn": 3.01, "In–In": 3.15}, "neighbours": {"Mg": "6 Sn (2 at 3.01 and 4 at 3.08 Å) and 3 Mg (2 at 3.15 and 1 at 3.36 Å)", "In": "2 In at 3.15 Å and 4 Sn at 3.33 Å", "Sn": "6 Mg (2 at 3.01 and 4 at 3.08 Å), 2 Sn at 3.15 Å and 2 In at 3.33 Å"}, "shortest_distances_of_other_pairs_Å": {"Mg–In": 3.81}, "lowest_mixture_of_other_formulas": [{"formula": "Mg2Sn", "space_group": "Fm-3m", "share_of_atoms": 0.6, "formation_energy_eV_per_atom": -0.26, "structure_is_from": "the Materials Project"}, {"formula": "In", "share_of_atoms": 0.2}, {"formula": "Sn", "share_of_atoms": 0.2}], "energy_above_that_mixture_meV_per_atom": 88}, "notes_on_the_results": {"notes": ["The relaxed crystal is itself among the listed phases, one from Alexandria.", "No moments survive from a start with parallel spins."]}, "run_times": {"relaxation_and_ground_state": ["The learned potential PET-MAD, first guess at the structure, which DFT may not use (10 atoms): 10 s on 4 vCPUs (AMD EPYC).", "r²SCAN single point, 3 runs (10 atoms): from 8 s (126 k-points, light settings) to 13 s (126 k-points, spin-polarised, light settings) on 4 vCPUs (AMD EPYC), summing to 33 s.", "r²SCAN relaxation (10 atoms, 144 k-points, 6 steps): 20 s on 4 vCPUs (AMD EPYC).", "r²SCAN relaxation (10 atoms, 352 k-points, 4 steps): 7 s on 16 vCPUs (AMD EPYC).", "r²SCAN single point with band energies (10 atoms, 224 k-points, bands at 118 k-points): 8 s on 16 vCPUs (AMD EPYC).", "r²SCAN single point with density of states (10 atoms, 108 k-points, 864-point k-mesh for the density of states): 19 s on 4 vCPUs (AMD EPYC).", "r²SCAN+SOC single point with density of states (10 atoms, 108 k-points, 864-point k-mesh for the density of states): 20 s on 16 vCPUs (AMD EPYC).", "Together these used 15 vCPU-minutes."]}}